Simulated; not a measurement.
{"material": "amorphous Si₈₆Ca₁₄ oxynitride with 59% N", "nominal_atomic_percent": {"Ca": 5.75, "N": 34.78, "O": 24.17, "Si": 35.3}, "how_its_cells_were_made": "The learned potential PET-MAD-S 1.6 cooled 6 melts of about 99 atoms (starting temperature 3700 to 4000 K) at 81 to 89 K/ps, with its pressure corrected to DFT's, to 45% of their starting temperature, and then to 300 K in a few ps. VASP, in r²SCAN+rVV10 without spin, then relaxed each glass's atoms and volume at 0 K. Springs kept the hot anions from pairing. So fast a quench leaves more disorder than a real glass has, and the composition may really crystallise or unmix.", "cell": "Number 1 of 6. One cell's values scatter about the glass's.", "atoms_in_the_cell": {"Ca": 6, "N": 34, "O": 23, "Si": 34}, "structure": {"method": "A learned potential's quench, last relaxed in r²SCAN+rVV10 by our DFT code.", "cubic_cell_side_angstrom": 10.832, "positions_angstrom": {"Ca": [[9.27, 6.98, 7.7], [8.41, 1.93, 0.09], [5.73, 10.37, 10.81], [9.96, 4.07, 1.99], [4.74, 5.52, 2.21], [4.97, 4.69, 7.26]], "N": [[5.73, 7.83, 2.07], [5.45, 0.65, 4.88], [9.74, 2.72, 6.32], [6.98, 2.92, 6.09], [2.19, 2.12, 9.46], [6.16, 1.7, 9.72], [7.71, 8.47, 6.88], [10.38, 8.78, 9.18], [10.11, 8.28, 1.22], [9.91, 6.18, 9.92], [6.76, 3.5, 0.91], [2.39, 0.49, 6.99], [5.37, 6.9, 7.11], [10.79, 0.68, 8.36], [5.96, 8.27, 4.68], [8.39, 6.99, 3.19], [3.66, 8.94, 0.58], [6.58, 0.4, 7.26], [8.54, 2.21, 8.43], [7.68, 1.94, 3.25], [1.47, 7.64, 10.27], [4.57, 10.24, 3.0], [6.58, 4.33, 3.57], [0.29, 2.89, 3.7], [4.08, 3.36, 0.19], [2.94, 1.82, 4.32], [3.77, 6.07, 0.29], [2.02, 10.19, 9.55], [2.96, 4.75, 8.67], [7.4, 9.83, 3.49], [8.93, 4.27, 4.37], [8.1, 10.45, 9.05], [0.14, 3.63, 8.57], [8.53, 4.83, 8.05]], "O": [[9.56, 3.72, 10.76], [2.21, 9.5, 4.96], [0.14, 5.99, 2.9], [7.33, 6.14, 5.5], [1.98, 2.55, 1.64], [0.43, 4.94, 5.4], [10.02, 0.01, 0.01], [5.81, 9.12, 8.75], [4.46, 2.31, 6.6], [9.68, 10.83, 2.51], [5.51, 4.5, 9.46], [7.37, 0.33, 1.21], [4.05, 9.22, 6.85], [2.01, 3.04, 6.8], [1.27, 10.21, 1.43], [2.95, 8.03, 2.88], [3.42, 0.71, 0.56], [4.99, 2.21, 2.66], [0.23, 8.4, 3.65], [3.57, 7.81, 8.99], [2.39, 4.5, 3.47], [1.95, 6.81, 4.76], [1.51, 8.72, 7.36]], "Si": [[4.7, 8.16, 7.92], [6.56, 7.49, 6.09], [3.91, 4.8, 10.04], [1.89, 2.84, 3.28], [4.34, 1.04, 3.61], [1.83, 8.25, 4.03], [8.05, 0.3, 2.65], [2.51, 10.19, 0.35], [7.61, 3.15, 4.49], [3.15, 7.48, 10.54], [7.12, 9.66, 7.84], [7.83, 5.55, 4.08], [6.45, 2.95, 2.41], [10.07, 7.43, 2.74], [10.58, 7.54, 10.49], [7.28, 1.13, 8.63], [10.39, 3.58, 5.03], [10.48, 10.02, 1.35], [9.7, 4.61, 9.38], [5.88, 1.52, 6.24], [1.84, 3.57, 8.42], [2.86, 2.23, 0.24], [1.7, 0.72, 8.61], [5.73, 3.15, 10.45], [9.79, 10.37, 9.26], [10.2, 2.21, 7.9], [2.91, 1.88, 6.11], [4.29, 8.74, 2.19], [1.25, 5.5, 4.13], [1.28, 8.75, 8.98], [6.97, 8.14, 3.18], [2.55, 9.69, 6.53], [5.85, 9.94, 4.24], [8.3, 3.43, 7.19]]}}, "density": {"method": "The volume that VASP's r²SCAN+rVV10 gave after the learned potential's quench.", "known_error": "It was 4% from the measured density (root mean square) in 45 oxide glasses and dense films.", "g_per_cm3": 2.67}, "thermal_conductivity": {"method": "Calculated by the harmonic theory of Allen and Feldman, in r²SCAN+rVV10 without spin, by our plane-wave PAW DFT code. That relaxed the cell's atoms again at its volume, to 0.003 eV/Å, and found its force constants by perturbation theory, at 500 eV and Γ. They were interpolated to 4×4×4 wavevectors, with the long-ranged forces of the Born charges. A mode's diffusivity sums its couplings to the others by the heat flux, and we gave that sum's delta function a Gaussian's standard deviation of 1.7 meV, which is four spacings of the lower half of the modes. The modes have Bose–Einstein statistics, and the structure is frozen at every temperature. Anharmonicity, the long free paths of sound waves, any electrons' heat and a film's interfaces are left out.", "known_error": "It usually reads low, and it failed its check on films. For about 55 bulk oxide glasses at room temperature, it gave a median 0.8 of the measured value, and 0.65 to 1.1 for eight in ten. About a quarter of those were measured as diffusivities, which we multiplied by our own heat capacities. For 19 oxide and nitride films the median was 0.8 too, but that range was 0.5 to 1.6, and it predicted the changes between one laboratory's films no better than assuming none. In–Zn and In–Ga–Zn oxides read 0.45 to 0.75, and no oxide of Hf or Zr could be checked. Other temperatures are nearly unchecked, and the cold values can be much lower still, as Si₃N₄'s was at 100 K.", "at_300_k_w_per_m_k": 0.994, "along_x_y_and_z_at_300_k_w_per_m_k": [0.98, 1.08, 0.925], "by_temperature_w_per_m_k": {"100 K": 0.411, "150 K": 0.623, "200 K": 0.784, "250 K": 0.903, "300 K": 0.994, "400 K": 1.12, "500 K": 1.19, "600 K": 1.24}}, "dielectric_response": {"method": "Perturbation theory in r²SCAN+rVV10 by our DFT code, on a shifted 2×2×2 mesh, with the ions' part from the harmonic modes at Γ. One soft mode can dominate that part in a cell.", "known_error": "These weren't themselves checked against measurements. In 356 oxide cells both constants were a median 2% above those of a method in VASP, whose static constant erred by about 25% against measured oxides. That one was 1.6 to 1.8 times too high for five of nine films with much La or Zr, and only 0.4 to 0.6 of the four highest measured constants, those of Nb₂O₅, SrTa₂O₆, LaLuO₃ and a bismuth borate.", "electronic_dielectric_constant": 3.19, "static_dielectric_constant": 11.7, "mean_born_charges_e": {"Ca": 2.38, "N": -2.28, "O": -1.9, "Si": 3.14}}, "run_times": ["r²SCAN+rVV10 relaxation, perturbation theory with a field and Allen–Feldman sums in our DFT code (97 atoms): 337 s on 16 vCPUs (AMD EPYC)."]}